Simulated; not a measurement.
{"formula": "KSnS4", "space_group": "P2_1/c", "property": "relaxed structure and formation energy", "method": {"name": "r²SCAN+rVV10", "program": "dft"}, "notes": ["A learned potential took the relaxation's first steps, and DFT finished it. No distortion of lower symmetry was looked for, except any that an order of spins or orbitals brings, so the crystal may be unstable against one.", "The values with spin–orbit coupling rest on a further run, with no atom moved. All the others leave it out.", "The hull is built from a list of measured and predicted phases of these elements, in the same method. Most of those were relaxed by a learned potential and then loosely by DFT, which in a few left the potential's cell as it was.", "A label such as K1 counts that element's sites, in the structure's order.", "The formation energy is relative to bcc K, grey Sn and orthorhombic S₈.", "Our list of phases has no other structure of this formula, so none was compared.", "The gap in r²SCAN+rVV10 is typically 20 to 30% too narrow, by our tests."], "values": {"formation_energy_eV_per_atom": -0.702, "energy_above_hull_meV_per_atom": 0, "cohesive_energy_eV_per_atom": 3.48, "band_gap_eV": 1.69, "gap_is_direct": false, "least_direct_gap_eV": 1.74, "density_g_per_cm3": 2.97, "volume_Å3_per_atom": 26.66, "magnetic_order": "none", "formation_energy_with_spin_orbit_eV_per_atom": -0.7, "band_gap_with_spin_orbit_eV": 1.69, "least_direct_gap_with_spin_orbit_eV": 1.74, "dimensions_of_bonding": 3, "is_polar": false, "nearest_neighbours_Å": {"S–S": 2.04, "Sn–S": 2.4, "K–S": 3.16}, "neighbours": {"K1": "10 S at 3.30 to 3.95 Å [1 more S at 4.30 Å]", "K2": "7 S at 3.16 to 3.61 Å [2 more S at 3.97 to 4.04 Å]", "Sn1": "6 S at 2.56 to 2.60 Å [SnS₆ octahedron, angles 81 to 97°]", "Sn2": "5 S (4 at 2.40 to 2.55 and 1 at 2.88 Å)", "S1": "2 S at 2.04 and 2.08 Å (105° apart) and 3 K (1 at 3.89, 1 at 3.95 and 1 at 3.97 Å)", "S2": "2 S at 2.05 and 2.08 Å (105° apart) and 2 K at 3.16 and 3.49 Å", "S3": "1 S at 2.05 Å, 1 Sn at 2.59 Å (S–S–Sn 99°) and 3 K (1 at 3.35, 1 at 3.61 and 1 at 3.69 Å)", "S4": "1 S at 2.04 Å, 1 Sn at 2.60 Å (S–S–Sn 104°) and 2 K at 3.30 and 3.39 Å", "S5, S6 and S7": "2 Sn at 2.40 to 2.59 Å (90 to 98° apart) and 2 K at 3.17 to 3.37 Å", "S8": "3 Sn (1 at 2.56, 1 at 2.58 and 1 at 2.88 Å) and 2 K at 3.24 and 3.47 Å"}, "shortest_distances_of_other_pairs_Å": {"Sn–Sn": 3.52, "K–Sn": 3.85}, "lowest_mixture_of_other_formulas": [{"formula": "K2Sn2S5", "space_group": "C2/c", "share_of_atoms": 0.75, "formation_energy_eV_per_atom": -0.933, "structure_is_from": "the Materials Project"}, {"formula": "S", "share_of_atoms": 0.25}], "energy_above_that_mixture_meV_per_atom": -3}, "measured": ["Measured: band gap 2.16 eV (monoclinic).", "Measured: band gap 2.08 eV (monoclinic).", "Measured: density 2.95 g/cm³ (monoclinic, X-ray).", "Measured: density 2.95 g/cm³ (monoclinic, calculated from the measured cell, X-ray)."], "structure": {"cell": {"a": 9.532, "b": 10.031, "c": 14.329, "beta": 110.94}, "sites": [["K", "4e", 0.1269, 0.2274, 0.094], ["K", "4e", 0.3529, 0.6365, 0.203], ["Sn", "4e", 0.3088, 0.5001, 0.9045], ["Sn", "4e", 0.4861, 0.6729, 0.5162], ["S", "4e", 0.0024, 0.6434, 0.6935], ["S", "4e", 0.0388, 0.6563, 0.2307], ["S", "4e", 0.0427, 0.0573, 0.4028], ["S", "4e", 0.2108, 0.5671, 0.7171], ["S", "4e", 0.2415, 0.7249, 0.9649], ["S", "4e", 0.3456, 0.2287, 0.332], ["S", "4e", 0.4175, 0.0405, 0.0873], ["S", "4e", 0.4344, 0.1013, 0.5784]], "relaxed_in": "r²SCAN+rVV10", "before_relaxation": {"source": "a calculated one from the Materials Project", "space_group": "P2_1/c", "cell": {"a": 9.658, "b": 10.065, "c": 14.613, "beta": 111.29}, "sites": [["K", "4e", 0.1267, 0.2271, 0.0963], ["K", "4e", 0.3557, 0.6381, 0.2027], ["Sn", "4e", 0.3103, 0.5001, 0.9055], ["Sn", "4e", 0.4867, 0.6731, 0.5159], ["S", "4e", 0.0059, 0.6434, 0.6961], ["S", "4e", 0.039, 0.656, 0.2281], ["S", "4e", 0.047, 0.0596, 0.4032], ["S", "4e", 0.2112, 0.5669, 0.7206], ["S", "4e", 0.2446, 0.7249, 0.9644], ["S", "4e", 0.3469, 0.2282, 0.3345], ["S", "4e", 0.42, 0.0403, 0.0861], ["S", "4e", 0.4352, 0.1005, 0.577]]}}, "notes_on_the_results": {"notes": ["Its formula gives only the ratio of its atoms. Judged by their distances, some form S4 groups.", "Through its 6 S, Sn1 shares edges with 3 Sn. Through its 5 S, Sn2 shares edges with 3 Sn. That count leaves out K.", "The relaxed crystal is itself among the listed phases, one from the Materials Project, and the Materials Project or the COD lists a sample in its space group.", "No moments survive from a start with parallel spins.", "The band gap is indirect, from the zone-boundary point k = (0.5, 0, 0) to a point near k = (0.15, 0, 0.31). At their nearest, the two edges' k-points lie 0.24 Å⁻¹ apart. The least direct gap lies at the zone-boundary point k = (0.5, 0, 0). Here k is in the reciprocal axes of the conventional cell."], "on_the_method": {"known_error": "On compounds with a large volume per atom in our tests, it missed measured formation enthalpies by 0.06 eV per atom and volumes by 1.7% on average. Its competing phases and elements may have used any of our builds. Put on one zero, their energies agreed within 0.13 meV per atom in nine of ten, but about one magnetic run in fifty ended in another state."}}, "run_times": {"relaxation_and_ground_state": ["The learned potential PET-MAD, first guess at the structure, which DFT may not use (48 atoms): 12 s on 4 vCPUs (Intel Xeon).", "r²SCAN+rVV10 single point, 3 runs (48 atoms): from 8 s (6 k-points) to 20 s (12 k-points, spin-polarised) on 16 vCPUs (AMD EPYC), summing to 42 s.", "r²SCAN+rVV10 relaxation (48 atoms, 12 k-points, 8 steps): 27 s on 16 vCPUs (AMD EPYC).", "r²SCAN+rVV10 single point with band energies, 3 runs (48 atoms, 12 k-points): from 16 s (bands at 20 k-points) to 41 s (bands at 58 k-points) on 16 vCPUs (AMD EPYC), summing to 78 s.", "r²SCAN+rVV10+SOC single point with band energies (48 atoms, 6 k-points, bands at 13 k-points): 76 s on 16 vCPUs (Intel Xeon).", "Together these used 60 vCPU-minutes."]}}